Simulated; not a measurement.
{"formula": "TbAl4", "space_group": "Imma", "property": "Seebeck coefficient against doping and temperature", "of": {"carriers": "holes"}, "method": {"name": "Boltzmann equation at a constant relaxation time, on HSE06's bands without spin–orbit coupling, as our own script fitted them to its levels and r²SCAN's", "program": "Our DFT code and BoltzTraP2 26.3.1", "known_error": "In our tests on five undoped semimetals at 300 K, it had the wrong sign in two, and missed the measured coefficients by 8 to 79 μV/K, while it gave another, Fe₂VAl, a false gap of about 1 eV. In later tests with our DFT code on ScAs and WSi₂, whose bands overlap by over 1 eV, it had the right signs, and missed their small coefficients by up to 7 μV/K. Our only test on a doped crystal whose bands overlap by over 0.1 eV in r²SCAN was Cu₃SbSe₄, which is really a semiconductor, and there it missed measured coefficients by up to 370 μV/K. Those tests were with spin–orbit coupling."}, "notes": ["Each mass is that of one parabolic band with as many holes and the same conductivity or Seebeck coefficient. Those are of the holes alone, and count the undoped crystal's own among them.", "The values without an axis are for grains of all orientations side by side.", "While one sign of carrier conducts, the coefficient depends on how the relaxation time changes with energy, and not on its length. The second set of values has scattering in proportion to the density of states, which in doped crystals missed measurements by more, nearly always falling short, and sometimes had the wrong sign. Among undoped semimetals it had the measured sign in CoSi, NbP, NbAs, TaAs and ScAs, but on r²SCAN's bands not in Fe₂VAl.", "Doping only moves the Fermi level in the static crystal's bands, which is crude at 10²¹ per cm³. Phonon drag and polarons are left out, and whether the crystal can be so doped or so heated isn't calculated.", "The remaining notes are on the crystal's structure and ground state.", "Tb is calculated as trivalent, with its 4f electrons held in the core, so their moment and levels are left out. Its PAW file is pslibrary's, regenerated with an added f projector that was set by agreement with VASP."], "caution": "Some of these results are doubtful; see the notes after them.", "structure": {"cell": {"a": 4.405, "b": 6.258, "c": 13.672}, "sites": [["Tb", "4e", 0, 0.25, 0.3875], ["Al", "4a", 0, 0, 0], ["Al", "4e", 0, 0.25, 0.6134], ["Al", "8h", 0, 0.0366, 0.8019]], "relaxed_in": "r²SCAN", "starting_structure": "a calculated one from the Materials Project"}, "values": {"seebeck_coefficient_microvolt_per_K": null}, "ground_state": {"method": "r²SCAN", "program": "our DFT code", "energy_above_hull_meV_per_atom": 13, "magnetic_order_without_4f_moments": "none"}, "notes_on_the_results": {"notes": ["The interpolation misses further points by about 23 meV, which is more than our check allows. So the figures are only a guide, and aren't counted as this crystal's values.", "The bands are r²SCAN's, corrected by a fit to HSE06's own levels at 83 k-points. Near the edges the fit misses a point that is left out of it by about 11 meV, on average.", "The bands have an overlap of 1.31 eV, against an overlap of 1.10 eV in r²SCAN. A narrow gap or an overlap can change much with the method, and these results with it. The 4f electrons of Tb are held in the core. That leaves out their moments, which would scatter the carriers, and their levels, which may lie in the gap and trap them.", "Within 0.3 eV of their top, the valence bands have maxima at a point near k = (0.21, 0.38, 0) (4 valleys), at a point near k = (0, 0.04, 0.37) (2 valleys, 0.16 eV lower), at a point near k = (0.5, 0.36, 0.5) (4 valleys, 0.18 eV lower), at the zone-boundary point k = (0.5, 0.5, 0.5) (2 valleys, 0.24 eV lower) and further off at other points. Here k is in the reciprocal axes of the conventional cell. Valleys with a barrier of under 15 meV between them count as one.", "These bands leave out spin–orbit coupling, which our DFT code can't give with the PAW files that we made to hold 4f in the core. It would change the coefficient wherever it splits or moves a band's edge. In VASP's r²SCAN, the bands have an overlap of 1.16 eV with it, and an overlap of 1.01 eV without.", "BoltzTraP2 interpolated the bands from 758 k-points that symmetry leaves distinct, and misses further points in and around the overlap by about 23 meV.", "If the real crystal has a gap, even HSE06 may leave it too narrow or closed, since the structure was relaxed without one, which can move the bonds that set it.", "The undoped crystal's own electrons and holes change the coefficient by 10 μV/K or more up to 10²¹ per cm³ at 300 K, up to 10²¹ at 600 K and up to 10²¹ at 900 K, and the second set's often at heavier doping and lower temperature too. Those values hang on the overlap, and on giving electrons and holes the same relaxation time.", "The undoped values hang on the overlap, and the coefficient above all on the assumption that electrons and holes have the same relaxation time.", "The highest power factor is sought among the dopings of 10¹⁷ to 10²¹ per cm³ that give the coefficient the carriers' own sign, and leave the Fermi level within 0.5 eV of the overlap. At 600 and 900 K it is still rising at one of those limits. At 300, 600 and 900 K its coefficient is under 100 μV/K in size, so the carriers' own conduction of heat would leave a poor thermoelectric."]}, "run_times": {"this_property": ["Our DFT code, r²SCAN single point with band energies, 3 runs (10 atoms, 320 k-points): from 14 s (bands at 15 k-points) to 18 s (bands at 42 k-points) on 4 vCPUs (AMD EPYC), summing to 46 s.", "Our DFT code, r²SCAN single point with band energies, 4 runs (10 atoms, 320 k-points): from 7 s (bands at 62 k-points) to 14 s (bands at 240 k-points) on 16 vCPUs (AMD EPYC), summing to 45 s.", "Gaussian-process model of a hybrid's correction to the bands, 4 runs: 1 to 2 s each on 4 vCPUs (AMD EPYC), summing to 5 s.", "Our DFT code, HSE06 single point with band energies, 3 runs (10 atoms, 48 k-points, light settings): from 2.0 min (bands at 20 k-points) to 3.4 min (bands at 28 k-points) on 16 vCPUs (AMD EPYC), summing to 7.7 min.", "BoltzTraP2, band interpolation and Boltzmann transport (10 atoms, 13 bands, 758 irreducible k-points): 23 s on 4 vCPUs (AMD EPYC).", "BoltzTraP2, band interpolation and search for valleys (10 atoms, 13 bands, 758 irreducible k-points): 17 s on 4 vCPUs (AMD EPYC).", "Together these used 2.4 vCPU-hours."]}}